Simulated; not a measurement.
{"formula": "Mg3Pt2Al", "space_group": "Fd-3m", "property": "phonon spectrum", "method": {"name": "harmonic phonons by finite displacements in r²SCAN", "program": "The DFT code for the forces and phonopy 4.13 for the interpolation, with our own scripts for the force constants and sums", "known_error": "In our tests on crystals that r²SCAN makes metals without moments, the entropy at 298 K was typically 2% from the measured one and at worst 13% too low (13 crystals), the highest optical frequency at Γ, without any longitudinal shift, typically 4% and at worst 14% (14), and the zone's boundary wasn't tested."}, "notes": ["The force constants are from frozen waves at 3 distinct wavevectors, on a superlattice that is at least 16 Å across.", "The electrons are smeared by 0.15 eV, which weakens any anomaly that comes from the Fermi surface.", "The sums over the modes are given whether or not the crystal survives to each temperature, and leave out anharmonicity, thermal expansion and the electrons' part.", "The k-points can move a metal's low modes far: in our tests a denser mesh raised one by half in one metal, and made a large imaginary one real in another.", "An instability that the Fermi surface causes between the calculated wavevectors could be missed, as could a weak one to a uniform strain.", "The Debye temperature is that of a Debye spectrum with the same mean frequency, and can lie far from the usual one, which rests on the sound waves.", "The dispersion's lines are in the reciprocal axes of the conventional cell, and run from Γ up to the wave that doubles the primitive cell. A point with * is interpolated, which is least sure for the lowest branches, and can make a real mode imaginary.", "The values leave out spin–orbit coupling."], "values": {"has_imaginary_modes": false, "highest_frequency_cm-1": 350, "optical_frequencies_at_gamma_cm-1": [84, 84, 84, 88, 88, 88, 88, 88, 88, 91, 91, 95, 95, 95, 109, 110, 110, 115, 115, 115, 120, 155, 155, 155, 159, 159, 159, 161, 161, 189, 189, 194, 194, 194, 201, 201, 201, 218, 218, 218, 234, 234, 234, 239, 240, 251, 251, 251, 267, 267, 267, 279, 279, 280, 280, 280, 316, 316, 316, 325, 325, 325, 326, 326, 326, 329, 329, 329, 350], "frequencies_at_zone_boundary_cm-1": {"L": [53, 53, 68, 68, 81, 84, 84, 84, 88, 88, 88, 91, 91, 91, 93, 93, 93, 93, 105, 105, 109, 110, 113, 113, 150, 150, 154, 159, 165, 165, 176, 176, 181, 181, 187, 187, 189, 199, 199, 208, 209, 222, 222, 227, 230, 233, 242, 242, 247, 249, 249, 261, 261, 267, 267, 284, 291, 295, 295, 306, 313, 313, 316, 316, 323, 325, 326, 326, 326, 340, 340, 348], "X": [62, 62, 67, 67, 81, 81, 85, 85, 86, 86, 87, 87, 88, 88, 91, 91, 95, 95, 104, 104, 108, 108, 109, 109, 138, 138, 167, 167, 171, 171, 178, 178, 181, 181, 191, 191, 200, 200, 201, 201, 208, 208, 219, 219, 236, 236, 241, 241, 249, 249, 249, 249, 270, 270, 278, 278, 281, 281, 309, 309, 310, 310, 314, 314, 315, 315, 332, 332, 333, 333, 345, 345]}, "dispersion_cm-1": {"(ζ, 0, 0)": {"ζ = 0": [0, 0, 0, 84, 84, 84, 88, 88, 88, 88, 88, 88, 91, 91, 95, 95, 95, 109, 110, 110, 115, 115, 115, 120, 155, 155, 155, 159, 159, 159, 161, 161, 189, 189, 194, 194, 194, 201, 201, 201, 218, 218, 218, 234, 234, 234, 239, 240, 251, 251, 251, 267, 267, 267, 279, 279, 280, 280, 280, 316, 316, 316, 325, 325, 325, 326, 326, 326, 329, 329, 329, 350], "ζ = 1/2*": [35, 35, 61, 82, 82, 83, 83, 85, 86, 87, 88, 89, 89, 91, 91, 91, 98, 103, 106, 109, 112, 112, 113, 113, 144, 144, 162, 165, 165, 168, 169, 174, 177, 182, 186, 186, 194, 201, 201, 217, 218, 218, 221, 222, 224, 238, 238, 243, 244, 250, 250, 264, 267, 267, 273, 281, 284, 284, 295, 311, 311, 317, 317, 318, 319, 323, 325, 330, 330, 340, 340, 344], "ζ = 1": [62, 62, 67, 67, 81, 81, 85, 85, 86, 86, 87, 87, 88, 88, 91, 91, 95, 95, 104, 104, 108, 108, 109, 109, 138, 138, 167, 167, 171, 171, 178, 178, 181, 181, 191, 191, 200, 200, 201, 201, 208, 208, 219, 219, 236, 236, 241, 241, 249, 249, 249, 249, 270, 270, 278, 278, 281, 281, 309, 309, 310, 310, 314, 314, 315, 315, 332, 332, 333, 333, 345, 345]}, "(ζ, ζ, 0)": {"ζ = 0": [0, 0, 0, 84, 84, 84, 88, 88, 88, 88, 88, 88, 91, 91, 95, 95, 95, 109, 110, 110, 115, 115, 115, 120, 155, 155, 155, 159, 159, 159, 161, 161, 189, 189, 194, 194, 194, 201, 201, 201, 218, 218, 218, 234, 234, 234, 239, 240, 251, 251, 251, 267, 267, 267, 279, 279, 280, 280, 280, 316, 316, 316, 325, 325, 325, 326, 326, 326, 329, 329, 329, 350], "ζ = 1/2*": [48, 50, 74, 76, 77, 79, 81, 85, 85, 86, 88, 89, 91, 91, 91, 95, 96, 100, 105, 105, 108, 110, 111, 112, 143, 146, 160, 164, 167, 169, 172, 177, 181, 181, 185, 187, 189, 201, 201, 211, 212, 214, 224, 226, 228, 237, 240, 244, 245, 247, 252, 259, 259, 268, 275, 281, 284, 294, 297, 309, 310, 313, 315, 319, 320, 321, 321, 330, 335, 337, 342, 346], "ζ = 1": [62, 62, 67, 67, 81, 81, 85, 85, 86, 86, 87, 87, 88, 88, 91, 91, 95, 95, 104, 104, 108, 108, 109, 109, 138, 138, 167, 167, 171, 171, 178, 178, 181, 181, 191, 191, 200, 200, 201, 201, 208, 208, 219, 219, 236, 236, 241, 241, 249, 249, 249, 249, 270, 270, 278, 278, 281, 281, 309, 309, 310, 310, 314, 314, 315, 315, 332, 332, 333, 333, 345, 345]}, "(ζ, ζ, ζ)": {"ζ = 0": [0, 0, 0, 84, 84, 84, 88, 88, 88, 88, 88, 88, 91, 91, 95, 95, 95, 109, 110, 110, 115, 115, 115, 120, 155, 155, 155, 159, 159, 159, 161, 161, 189, 189, 194, 194, 194, 201, 201, 201, 218, 218, 218, 234, 234, 234, 239, 240, 251, 251, 251, 267, 267, 267, 279, 279, 280, 280, 280, 316, 316, 316, 325, 325, 325, 326, 326, 326, 329, 329, 329, 350], "ζ = 1/4*": [32, 32, 54, 80, 80, 85, 85, 85, 86, 88, 89, 89, 90, 90, 94, 94, 94, 105, 108, 108, 113, 114, 114, 114, 150, 150, 155, 159, 164, 164, 169, 169, 179, 179, 190, 194, 194, 203, 203, 203, 219, 219, 222, 225, 230, 236, 236, 244, 244, 250, 250, 264, 264, 272, 272, 276, 286, 290, 290, 312, 315, 315, 317, 317, 320, 326, 326, 328, 331, 336, 336, 348], "ζ = 1/2": [53, 53, 68, 68, 81, 84, 84, 84, 88, 88, 88, 91, 91, 91, 93, 93, 93, 93, 105, 105, 109, 110, 113, 113, 150, 150, 154, 159, 165, 165, 176, 176, 181, 181, 187, 187, 189, 199, 199, 208, 209, 222, 222, 227, 230, 233, 242, 242, 247, 249, 249, 261, 261, 267, 267, 284, 291, 295, 295, 306, 313, 313, 316, 316, 323, 325, 326, 326, 326, 340, 340, 348]}}, "density_of_states": {"bin_width_cm-1": 20, "percent_of_modes": [0, 0, 2, 4, 17, 9, 0, 3, 9, 7, 7, 6, 8, 5, 4, 9, 7, 2]}, "mean_frequency_cm-1": 194, "mean_frequency_by_element_cm-1": {"Mg": 233, "Pt": 95, "Al": 273}, "debye_temperature_of_the_mean_frequency_K": 372, "widest_gap_cm-1": 18, "branch_groups": [{"branches": 24, "range_cm-1": [0, 120], "kinetic_energy_percent": {"Pt": 96}}, {"branches": 48, "range_cm-1": [138, 350], "kinetic_energy_percent": {"Mg": 74, "Al": 24}}], "zero_point_energy_meV_per_atom": 36.1, "vibrational_free_energy_meV_per_atom": {"50 K": 36, "100 K": 32, "200 K": 15, "298 K": -12, "600 K": -137, "1000 K": -363}, "vibrational_entropy_J_per_K_mol_atoms": {"50 K": 3.0, "100 K": 9.8, "200 K": 22.1, "298 K": 30.9, "600 K": 47.5, "1000 K": 60.1}, "isochoric_heat_capacity_J_per_K_mol_atoms": {"50 K": 6.2, "100 K": 14.0, "200 K": 20.8, "298 K": 22.9, "600 K": 24.4, "1000 K": 24.7}, "isochoric_specific_heat_at_298_K_J_per_g_K": 0.28, "mean_on_site_force_constant_N_per_m": {"Mg": 84, "Pt": 119, "Al": 124}, "rms_displacement_along_one_axis_at_298_K_Å": {"Mg": 0.091, "Pt": 0.075, "Al": 0.08}, "rms_displacement_along_one_axis_at_0_K_Å": {"Mg": 0.057, "Pt": 0.032, "Al": 0.05}}, "structure": {"origin_choice": 2, "cell": {"a": 11.81}, "sites": [["Mg", "48f", 0.4271, 0.125, 0.125], ["Pt", "32e", 0.2154, 0.2154, 0.2154], ["Al", "16c", 0, 0, 0]], "relaxed_in": "r²SCAN", "starting_structure": "a measured one from the Crystallography Open Database"}, "ground_state": {"method": "r²SCAN", "program": "dft", "energy_above_hull_meV_per_atom": 0, "magnetic_order": "none"}, "notes_on_the_results": {"notes": ["The zone's boundary is listed only where a wave doubles the cell. The softest mode there has 89% of its kinetic energy on Pt, and moves the atoms mostly across the wavevector."]}, "run_times": {"this_property": ["r²SCAN single point (24 atoms, 6×6×6 k-mesh): 38 s on 4 vCPUs (AMD EPYC).", "r²SCAN single point, 21 runs: from 64 s (24 atoms, 6×6×6 k-mesh) to 2.3 min (48 atoms, 108 k-points) on 16 vCPUs (AMD EPYC), summing to 38 min.", "phonopy, phonon spectrum and thermal properties from given force constants (24 atoms): 2 s on 4 vCPUs (AMD EPYC).", "phonopy, phonon density of states from given force constants (24 atoms): 2 s on 4 vCPUs (AMD EPYC).", "phonopy, phonon dispersion from given force constants (24 atoms): 1 s on 4 vCPUs (AMD EPYC).", "Together these used 10 vCPU-hours."]}}